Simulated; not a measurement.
{"formula": "In(OH)3", "space_group": "R-3", "property": "the band gap as a Kohn–Sham gap plus an explicit derivative discontinuity", "method": {"name": "the GLLB-SC potential, starting from the crystal as relaxed in r²SCAN", "program": "GPAW 26.7.0", "run_in": "GLLB-SC", "in_general": "Kuisma and colleagues' potential (2010) models exact exchange, and jumps when an electron is added. It runs self-consistently on the ground state's structure, in any antiferromagnetic order, without spin–orbit coupling. Against measured gaps (Tran and Blaha's list, 2017), at measured cells, ours err by 0.35 eV without bias for 29 common s–p semiconductors. They average 0.8 eV too high for 19 wide-gap insulators, and 0.9 too low for four copper(I) compounds. GPAW gives the levels and the discontinuity, and our own scripts find the band edges. Any check in JDFTx uses pseudopotentials from an atomic solver of our own, since it can't read GPAW's files.", "caveats": ["The real crystal is cubic, with each H in one of two places at random. This is an ordered model of it."]}, "structure": {"cell": {"a": 11.324, "c": 6.859}, "sites": [["In", "3a", 0, 0, 0], ["In", "9e", 0.5, 0, 0], ["O", "18f", 0.0074, 0.1629, 0.1759], ["O", "18f", 0.0528, 0.2732, 0.6037], ["H", "18f", 0.0235, 0.5992, 0.6505], ["H", "18f", 0.0734, 0.8807, 0.7382]], "relaxed_in": "r²SCAN", "starting_structure": "a calculated one from the Materials Project"}, "values": {"band_gap_in_GLLB-SC_in_eV": 5.39, "excess_of_the_least_direct_gap_over_the_band_gap_in_GLLB-SC_in_eV": 0.11}, "notes_on_the_results": {"notes": ["Band gap in GLLB-SC, by GPAW, on the structure that r²SCAN gave: 5.39 eV, indirect, from the zone-boundary point k = (0, 1, 0.5) to Γ. The least direct gap is 5.49 eV, at Γ. Here k is in the reciprocal axes of the conventional cell.", "The Kohn–Sham levels lie 3.90 eV apart, and the derivative discontinuity raises the empty ones by 1.48 eV.", "Band gap in r²SCAN itself, by our DFT code in the ground state: 3.57 eV, indirect, from the zone-boundary point k = (0, 1, 0.5) to Γ."]}, "run_times": {"this_calculation": ["GPAW, GLLB-SC ground state and band-edge search (28 atoms, 32 k-points): 5.0 min on 16 vCPUs (AMD EPYC)."]}}